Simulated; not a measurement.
{"formula": "CrF3", "space_group": "Pnma", "property": "relaxed structure and formation energy", "method": {"name": "r²SCAN+U (U = 1 eV on Cr)", "program": "dft", "known_error": "On oxides and halides with a U in our tests, it missed measured formation enthalpies by 0.03 eV per atom and volumes by 1% on average. Its competing phases and elements may have used any of our builds. Put on one zero, their energies agreed within 0.13 meV per atom in nine of ten, but about one magnetic run in fifty ended in another state."}, "notes": ["A learned potential took the relaxation's first steps, and DFT finished it. No distortion of lower symmetry was looked for, except any that an order of spins or orbitals brings, so the crystal may be unstable against one.", "The hull is built from a list of measured and predicted phases of these elements, in the same method. Most of those were relaxed by a learned potential and then loosely by DFT, which in a few left the potential's cell as it was.", "The energies of the metals with a U, and of O₂, F₂ and Cl₂, each have a shift that is fitted to measured formation enthalpies.", "In our tests on fluorides of Cr and Co, the method favoured the metal's higher valence by about 0.2 eV per metal atom, which bears on the energy above the hull.", "A label such as F1 counts that element's sites, in the structure's order.", "The formation energy is relative to Cr's fitted energy and F₂'s fitted energy.", "In our tests on five chlorides and bromides, the gap in r²SCAN with a U was up to 1.5 eV too narrow. We have tested no fluoride, whose gap may be several eV too narrow.", "r²SCAN+U can choose the wrong magnetic order, or give one to a crystal that really has none."], "structure": {"cell": {"a": 5.26, "b": 7.278, "c": 4.994}, "sites": [["Cr", "4a", 0, 0, 0], ["F", "4c", 0.0267, 0.25, 0.1164], ["F", "8d", 0.1935, 0.0574, 0.6871]], "relaxed_in": "r²SCAN+U (U = 1 eV on Cr)", "before_relaxation": {"source": "a calculated one from the Alexandria database", "space_group": "Pnma", "cell": {"a": 5.37, "b": 7.452, "c": 5.138}, "sites": [["Cr", "4a", 0, 0, 0], ["F", "4c", 0.0238, 0.25, 0.1098], ["F", "8d", 0.1964, 0.0544, 0.6913]]}}, "values": {"formation_energy_eV_per_atom": -3.039, "energy_above_hull_meV_per_atom": 5, "band_gap_eV": 3.45, "gap_is_direct": true, "least_direct_gap_eV": 3.45, "density_g_per_cm3": 3.79, "volume_Å3_per_atom": 11.95, "magnetic_order": "antiferromagnetic", "kind_of_order_is_decided_in_this_method": true, "net_moment_μB_per_formula_unit": 0.0, "dimensions_of_bonding": 3, "is_polar": false, "nearest_neighbours_Å": {"Cr–F": 1.91}, "neighbours": {"Cr": "6 F (4 at 1.91 and 2 at 1.92 Å) [CrF₆ octahedron]", "F1": "2 Cr at 1.92 Å (144° apart)", "F2": "2 Cr at 1.91 Å (143° apart)"}, "shortest_distances_of_other_pairs_Å": {"Cr–Cr": 3.63}, "lowest_mixture_of_other_formulas": [{"formula": "Cr2F7", "space_group": "P2_1", "share_of_atoms": 0.562, "formation_energy_eV_per_atom": -2.795, "structure_is_by_analogy": true}, {"formula": "Cr2F5", "space_group": "C2/c", "share_of_atoms": 0.438, "formation_energy_eV_per_atom": -2.889, "structure_is_from": "the Materials Project"}], "energy_above_that_mixture_meV_per_atom": -203}, "measured": ["Measured on CrF3 (rhombohedral, R-3c): density 3.8 g/cm³.", "Measured on CrF3 (R-3c): density 3.8 g/cm³ (288 to 298 K).", "Measured on CrF3 (rhombohedral, R-3c): density 3.78 g/cm³ (specific gravity).", "Measured on CrF3 (R-3c): formation enthalpy -277 kcal/mol (298 K).", "Measured on CrF3 (hexagonal, R-3c): formation enthalpy -1159 kJ/mol (298 K)."], "notes_on_the_results": {"notes": ["Through its 6 F, Cr shares corners with 6 Cr (Cr–F–Cr 143 to 144°).", "The crystal lies 5 meV per atom above another structure of this formula, a measured one (COD 2102652) in space group R-3c. That structure has a formation energy of −3.044 eV per atom and 11.6 Å³ per atom, and is listed with 8 atoms in its primitive cell. On its own mesh of k-points, that structure's gap is 3.6 eV in r²SCAN+U (a full calculation may find another magnetic order, and a gap that differs by about 1 eV).", "The relaxed crystal is itself among the listed phases, one built by analogy with a form of MnF₃.", "Occupations of the d shells' natural orbitals, out of 1 for each spin, with U = 1 eV on Cr: Cr, majority 0.97 × 3, 0.23 × 2 and minority 0.19 × 2, 0.09, 0.08 × 2.", "The band gap is direct, at Γ."]}, "run_times": {"relaxation_and_ground_state": ["The learned potential PET-OMat, first guess at the structure, which DFT may not use (16 atoms): 11 s on 4 vCPUs (Intel Xeon).", "r²SCAN+U single point, 12 runs: from 14 s (16 atoms, 64 k-points, spin-polarised, light settings) to 30 s (32 atoms, 32 k-points, spin-polarised, light settings) on 4 vCPUs (AMD EPYC), summing to 3.9 min.", "r²SCAN+U single point, 11 runs (spin-polarised): from 7 s to 14 s (both of those: 32 atoms, 36 k-points, light settings) on 16 vCPUs (AMD EPYC), summing to 1.8 min.", "r²SCAN+U relaxation (16 atoms, 54 k-points, spin-polarised, 7 steps): 12 s on 16 vCPUs (AMD EPYC).", "r²SCAN+U single point with band energies, 2 runs (16 atoms, 200 k-points, spin-polarised): 13 s (bands at 132 k-points) and 15 s (bands at 45 k-points) on 16 vCPUs (AMD EPYC).", "Together these used 56 vCPU-minutes."]}}